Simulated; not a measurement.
{"formula": "Bi2Ga4O9", "space_group": "Pbam", "property": "the elastic constants, and the bulk, shear and Young's moduli", "method": {"name": "small strains, starting from the crystal as relaxed in revPBE+D3", "program": "our DFT code", "run_in": "revPBE+D3", "as_run": ["Our DFT code strained the relaxed crystal, in revPBE+D3."], "in_general": "The cell is strained slightly along each independent direction, its atoms are relaxed, and the elastic constants are read from the stresses, in the ground state's own method and magnetic order. The moduli are Hill's means for a dense polycrystal at 0 K. They say how a perfect crystal gives at first, and nothing of when it yields or breaks. Our DFT code, VASP or ABINIT gives the forces and stresses, and our own scripts fit the constants to them. Outside our DFT code they also relax the atoms, and they correct VASP's stress for its cutoff."}, "notes": ["Our DFT code strained the relaxed crystal, in revPBE+D3."], "values": {"bulk_modulus_in_GPa": 90, "shear_modulus_in_GPa": 51, "Young's_modulus_in_GPa": 129}, "structure": {"cell": {"a": 7.957, "b": 8.38, "c": 5.959}, "sites": [["Bi", "4g", 0.1703, 0.33, 0], ["Ga", "4e", 0, 0, 0.2576], ["Ga", "4h", 0.1485, 0.6648, 0.5], ["O", "2d", 0, 0.5, 0.5], ["O", "4g", 0.1508, 0.0678, 0], ["O", "4h", 0.1309, 0.0948, 0.5], ["O", "8i", 0.1295, 0.7919, 0.2406]], "relaxed_in": "revPBE+D3", "starting_structure": "a measured one from the Crystallography Open Database"}, "notes_on_the_results": {"notes": ["Elastic constants in GPa (atoms relaxed under strains of about 1%, x along a and y in the plane of a and b): C₁₁ = 119, C₁₂ = 66.0, C₁₃ = 52.6, C₂₂ = 144, C₂₃ = 61.2, C₃₃ = 197, C₄₄ = 61.4, C₅₅ = 42.2, C₆₆ = 68.8.", "A polycrystal, by Hill's mean: bulk modulus 89.6 GPa, shear modulus 51.1 GPa, Young's modulus 129 GPa, Poisson's ratio 0.26."]}, "run_times": {"this_calculation": ["Our DFT code, revPBE+D3 relaxation in a fixed cell for the elastic constants, 7 runs (30 atoms, 48 k-points): from 16 s to 27 s (both of those: 5 steps) on 16 vCPUs, summing to 2.2 min."]}}